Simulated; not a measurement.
{"formula": "Rb2Fe2O(AsO4)2", "space_group": "Pnma", "property": "altermagnetism and spin splitting", "method": {"name": "r²SCAN+U (U = 2.5 eV on Fe)", "program": "dft", "known_error": "Its classing of a given order agreed with a second analysis for all 137 antiferromagnets in our tests, and r²SCAN overstated the largest splitting by 40% in the one metal that we set against photoemission (Yang et al., arXiv:2405.12575)."}, "notes": ["These values belong to the calculated collinear order, which may well not be the real one, and another order would have others.", "The remaining notes are on the crystal's structure and ground state.", "A non-collinear magnetic order, of which none was calculated, may be lower.", "In our tests on oxides, the gap in r²SCAN with a U missed measured ones by 0.5 eV on average, and was about as often too wide as too narrow.", "r²SCAN+U can choose the wrong magnetic order, or give one to a crystal that really has none."], "caution": "Some of these results are doubtful; see the notes after them.", "values": {"is_altermagnet": true, "largest_spin_moment_within_a_sphere_μB": 3.94, "wave_type": "d", "mean_splitting_in_the_top_1_eV_of_filled_states_eV": 0.001, "mean_splitting_in_the_bottom_1_eV_of_empty_states_eV": 0.0, "largest_splitting_in_those_filled_states_eV": 0.017, "is_clearly_below_other_sorts_of_order": false, "best_other_order_less_best_altermagnet_meV_per_magnetic_atom": 0.0}, "structure": {"cell": {"a": 8.579, "b": 5.809, "c": 18.63}, "sites": [["Rb", "4c", -0.036, 0.25, 0.2309], ["Rb", "4c", 0.3936, 0.25, 0.8642], ["Fe", "4a", 0, 0, 0], ["Fe", "4c", 0.2844, 0.25, 0.0658], ["As", "4c", 0.176, 0.25, 0.444], ["As", "4c", 0.3204, 0.25, 0.6429], ["O", "4c", 0.0605, 0.25, 0.0626], ["O", "4c", 0.1832, 0.25, 0.355], ["O", "4c", 0.415, 0.25, 0.7199], ["O", "4c", 0.4596, 0.25, 0.5755], ["O", "4c", 0.4916, 0.25, 0.0253], ["O", "8d", 0.2036, 0.0125, 0.6342], ["O", "8d", 0.2327, 0.5104, 0.978]], "relaxed_in": "r²SCAN+U (U = 2.5 eV on Fe)", "starting_structure": "a calculated one from the Materials Project"}, "ground_state": {"method": "r²SCAN+U", "program": "dft", "energy_above_hull_meV_per_atom": 0, "magnetic_order": "antiferromagnetic"}, "notes_on_the_results": {"notes": ["In the calculated order, spins are parallel out to 2.90 Å, and opposed in all of the Fe1–Fe2 pairs at 3.09 Å. An element's sites are numbered as they come in the structure. The real crystal's pattern can be another.", "It is an altermagnet, of d-wave type. No translation or inversion takes one spin's atoms to the other's, but a twofold screw rotation does. So the two spins' bands are split, with a sign that changes across two surfaces through Γ. Of the orders that were searched, the best that isn't an altermagnet lies within 0.5 meV per Fe of it, which is too close to rank. An order that alternates from cell to cell is no altermagnet. For each of the 7 distinct ways to double the cell, the one that is most like this order was also run, with no atom moved from this order's own relaxed structure. The lowest of those, which alternates across the (001) planes, lies within 0.5 meV per Fe of it, which is too close to rank. The energy that is given for the best other order counts the lowest of the doubled cells too.", "The splittings leave out spin–orbit coupling, and are between each band and the same band of the other spin at its k-point. A mean splitting is over a mesh of 251 k-points that is skewed to keep off the planes where symmetry allows no splitting. The largest splitting found in the top 1 eV of the filled states is 0.017 eV, between −0.98 and −0.97 eV from the valence top, at a point near k = (0.41, 0.08, 0.2). Bands are paired in order of energy, which understates a splitting where they cross. Here k is in the reciprocal axes of the conventional cell."]}, "run_times": {"this_property": ["r²SCAN+U single point with band energies (60 atoms, 48 k-points, bands at 125 k-points, spin-polarised): 5.3 min on 16 vCPUs (Intel Xeon).", "r²SCAN+U single point, 8 runs (spin-polarised): from 67 s (60 atoms, 32 k-points) to 8.2 min (120 atoms, 16 k-points) on 16 vCPUs, summing to 30 min.", "Together these used 9.4 vCPU-hours."]}}